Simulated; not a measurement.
{"formula": "TiAl2", "space_group": "Cmmm", "property": "phonon spectrum", "method": {"name": "harmonic phonons by finite displacements in r²SCAN", "program": "The DFT code for the forces and phonopy 4.13 for the interpolation, with our own scripts for the force constants and sums", "known_error": "In our tests on crystals that r²SCAN makes metals without moments, the entropy at 298 K was typically 2% from the measured one and at worst 13% too low (13 crystals), the highest optical frequency at Γ, without any longitudinal shift, typically 4% and at worst 14% (14), and the zone's boundary wasn't tested."}, "notes": ["The force constants are from frozen waves at 6 distinct wavevectors, on a superlattice that is at least 7 Å across.", "The electrons are smeared by 0.15 eV, which weakens any anomaly that comes from the Fermi surface.", "On a superlattice under 10 Å across the displacements may be off by 5% or more, since it has few of the long waves on which they rest.", "The sums over the modes are given whether or not the crystal survives to each temperature, and leave out anharmonicity, thermal expansion and the electrons' part.", "The k-points can move a metal's low modes far: in our tests a denser mesh raised one by half in one metal, and made a large imaginary one real in another.", "An instability that the Fermi surface causes between the calculated wavevectors could be missed, as could a weak one to a uniform strain.", "The Debye temperature is that of a Debye spectrum with the same mean frequency, and can lie far from the usual one, which rests on the sound waves.", "The dispersion's lines are in the reciprocal axes of the conventional cell, and run from Γ up to the wave that doubles the primitive cell. A point with * is interpolated, which is least sure for the lowest branches, and can make a real mode imaginary. On a superlattice under 10 Å across, a low mode with * can be off by half or more, as one was in our test of HfVGe.", "Wavevectors q are in the reciprocal axes of the conventional cell."], "values": {"has_imaginary_modes": false, "highest_frequency_cm-1": 388, "optical_frequencies_at_gamma_cm-1": [227, 242, 244, 251, 257, 265, 290, 300, 315, 316, 325, 338, 345, 361, 362], "frequencies_at_zone_boundary_cm-1": {"q = (1, 0, 0)": [129, 140, 141, 144, 194, 196, 270, 272, 277, 283, 301, 303, 311, 328, 330, 351, 368, 371], "q = (1/2, 1/2, 1/2)": [166, 177, 181, 182, 188, 218, 224, 245, 246, 265, 272, 279, 320, 330, 345, 351, 365, 387], "q = (1, 0, 1/2)": [171, 171, 174, 204, 208, 232, 234, 249, 249, 285, 289, 301, 313, 326, 331, 337, 343, 352], "q = (0, 0, 1/2)": [171, 192, 199, 207, 210, 219, 219, 236, 250, 264, 286, 294, 313, 327, 338, 340, 342, 344], "q = (1/2, 1/2, 0)": [177, 199, 201, 214, 214, 227, 230, 246, 256, 273, 278, 298, 316, 321, 337, 339, 343, 352]}, "dispersion_cm-1": {"(ζ, 0, 0)": {"ζ = 0": [0, 0, 0, 227, 242, 244, 251, 257, 265, 290, 300, 315, 316, 325, 338, 345, 361, 362], "ζ = 1/4*": [111, 115, 151, 208, 234, 241, 254, 257, 258, 276, 299, 299, 302, 331, 335, 349, 354, 356], "ζ = 1/2*": [176, 194, 204, 211, 226, 232, 232, 239, 242, 278, 286, 294, 315, 324, 332, 342, 343, 353], "ζ = 3/4*": [141, 148, 174, 177, 222, 232, 247, 261, 272, 277, 286, 289, 317, 320, 340, 348, 357, 359], "ζ = 1": [129, 140, 141, 144, 194, 196, 270, 272, 277, 283, 301, 303, 311, 328, 330, 351, 368, 371]}, "(0, ζ, 0)": {"ζ = 0": [0, 0, 0, 227, 242, 244, 251, 257, 265, 290, 300, 315, 316, 325, 338, 345, 361, 362], "ζ = 1/4*": [34, 37, 54, 215, 224, 255, 258, 258, 266, 292, 300, 308, 313, 326, 342, 343, 362, 364], "ζ = 1/2*": [68, 74, 105, 192, 200, 248, 266, 268, 268, 294, 299, 300, 308, 328, 338, 347, 365, 367], "ζ = 3/4*": [102, 109, 153, 165, 173, 228, 269, 271, 275, 285, 301, 305, 306, 329, 332, 350, 367, 370], "ζ = 1": [129, 140, 141, 144, 194, 196, 270, 272, 277, 283, 301, 303, 311, 328, 330, 351, 368, 371]}, "(0, 0, ζ)": {"ζ = 0": [0, 0, 0, 227, 242, 244, 251, 257, 265, 290, 300, 315, 316, 325, 338, 345, 361, 362], "ζ = 1/8*": [58, 59, 72, 228, 235, 241, 254, 255, 263, 285, 291, 314, 317, 327, 339, 343, 358, 359], "ζ = 1/4*": [112, 115, 138, 216, 231, 234, 247, 252, 262, 273, 276, 311, 318, 332, 337, 342, 351, 351], "ζ = 3/8*": [157, 165, 187, 190, 227, 231, 234, 243, 244, 267, 280, 303, 315, 330, 337, 342, 343, 345], "ζ = 1/2": [171, 192, 199, 207, 210, 219, 219, 236, 250, 264, 286, 294, 313, 327, 338, 340, 342, 344]}}, "density_of_states": {"bin_width_cm-1": 20, "percent_of_modes": [0, 0, 0, 0, 1, 1, 2, 3, 6, 8, 7, 11, 8, 9, 9, 8, 10, 11, 5, 1]}, "mean_frequency_cm-1": 264, "mean_frequency_by_element_cm-1": {"Ti": 233, "Al": 279}, "debye_temperature_of_the_mean_frequency_K": 506, "widest_gap_cm-1": 0, "zero_point_energy_meV_per_atom": 49.1, "vibrational_free_energy_meV_per_atom": {"50 K": 49, "100 K": 48, "200 K": 39, "298 K": 21, "600 K": -75, "1000 K": -259}, "vibrational_entropy_J_per_K_mol_atoms": {"50 K": 0.5, "100 K": 3.8, "200 K": 13.6, "298 K": 21.7, "600 K": 37.8, "1000 K": 50.3}, "isochoric_heat_capacity_J_per_K_mol_atoms": {"50 K": 1.7, "100 K": 9.1, "200 K": 18.5, "298 K": 21.7, "600 K": 24.1, "1000 K": 24.6}, "isochoric_specific_heat_at_298_K_J_per_g_K": 0.639, "mean_on_site_force_constant_N_per_m": {"Ti": 165, "Al": 131}, "rms_displacement_along_one_axis_at_298_K_Å": {"Ti": 0.064, "Al": 0.072}, "rms_displacement_along_one_axis_at_0_K_Å": {"Ti": 0.041, "Al": 0.049}, "rms_displacement_by_axis_at_298_K_Å": {"Ti": {"a": 0.065, "b": 0.062, "c": 0.066}, "Al": {"a": 0.071, "b": 0.072, "c": 0.072}}}, "structure": {"cell": {"a": 3.915, "b": 12.065, "c": 3.992}, "sites": [["Ti", "4i", 0, 0.3436, 0], ["Al", "2a", 0, 0, 0], ["Al", "2c", 0.5, 0, 0.5], ["Al", "4j", 0, 0.1725, 0.5]], "relaxed_in": "r²SCAN", "starting_structure": "a measured one from the Crystallography Open Database"}, "ground_state": {"method": "r²SCAN", "program": "dft", "energy_above_hull_meV_per_atom": 0, "magnetic_order": "none"}, "notes_on_the_results": {"notes": ["The zone's boundary is listed only where a wave doubles the cell. The softest mode there has 59% of its kinetic energy on Al and 41% on Ti, and moves the atoms mostly along a. Al moves furthest.", "The spectrum has no gap wider than 6 cm⁻¹."]}, "run_times": {"this_property": ["r²SCAN single point, 32 runs: from 7 s (6 atoms, 1,024 k-points) to 42 s (12 atoms, 512 k-points) on 16 vCPUs, summing to 13 min.", "phonopy, phonon spectrum and thermal properties from given force constants (6 atoms): 1 s on 4 vCPUs (AMD EPYC).", "phonopy, phonon density of states from given force constants (6 atoms): 1 s on 4 vCPUs (AMD EPYC).", "phonopy, phonon dispersion from given force constants (6 atoms): 1 s on 4 vCPUs (AMD EPYC).", "Together these used 3.6 vCPU-hours."]}}